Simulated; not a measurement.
{"formula": "Hf3SnO8", "space_group": "P2", "property": "point defect", "of": {"defect": "interstitial O"}, "method": {"name": "HSE06 supercell at one k-point, with the atoms held where r²SCAN left them after a search in PBEsol, and corrected for its size", "program": "VASP 6.6.1, with our DFT code for the band gap and the permittivities, and pydefect 0.10.1 for the correction", "known_error": "This sort of defect wasn't checked systematically, but donors' levels deeper than 0.1 eV were 0.3 eV from measured ones on average, and anion vacancies' 0.5 eV."}, "notes": ["Charges from +4 to −2 were calculated, in a supercell of 96 atoms whose images lie 11.3 Å apart. There, at one mean-value k-point, away from Γ, VASP relaxed 22 defect structures with PBEsol, and then, with r²SCAN, the best at each charge that the defect held. A relaxation stops, often at its first step in the second functional, once it is predicted to gain under 4 meV more in the first or 8 meV in the second, and that gain is counted. One that runs out of steps may have up to 50 meV left. The size correction (after Kumagai and Oba) uses a static permittivity of 17 to 21 by axis.", "VASP then ran HSE06 on six of the defect's structures and on the perfect cell, with the atoms held. Those are the states that were stable in r²SCAN or might become so, and the hybrid hasn't tested any other charge. The valence-band top is the perfect cell's highest level, moved by r²SCAN's step from its k-point to the true top, and the gap of 5.5 eV is HSE06's by our DFT code. These values leave out spin–orbit coupling, which hardly changes the ground state's gap.", "Each charge's spin was chosen at a k-point that splits degenerate levels, and in PBEsol unless another came close there, so a higher one may be the true one. Only its likeliest places were calculated, so a lower one may have been missed. Only the nearest neighbours are listed, so longer bonds may be left out.", "The remaining notes are on the crystal's structure and ground state.", "The gap in r²SCAN is typically 20 to 30% too narrow, by our tests."], "caution": "Some of these results are doubtful; see the notes after them.", "structure": {"cell": {"a": 4.882, "b": 5.728, "c": 5.217, "beta": 90.51}, "sites": [["Hf", "1a", 0, 0, 0], ["Hf", "1b", 0, 0.6424, 0.5], ["Hf", "1c", 0.5, 0.4998, 0], ["Sn", "1d", 0.5, 0.1474, 0.5], ["O", "2e", 0.2208, 0.7115, 0.83], ["O", "2e", 0.231, 0.9239, 0.329], ["O", "2e", 0.2729, 0.4225, 0.3251], ["O", "2e", 0.2752, 0.2105, 0.8249]], "relaxed_in": "r²SCAN", "starting_structure": "a calculated one from the Materials Project"}, "values": {"host_band_gap_eV": 5.51, "stable_charges": [3, 2, 0, -2], "further_charges_may_be_stable": true, "transition_levels": [{"charges": "+3/+2", "above_valence_band_eV": 0.41, "below_conduction_band_eV": 5.1}, {"charges": "+2/0", "above_valence_band_eV": 0.81, "below_conduction_band_eV": 4.7}, {"charges": "0/-2", "above_valence_band_eV": 2.74, "below_conduction_band_eV": 2.76}]}, "ground_state": {"method": "r²SCAN", "program": "our DFT code", "energy_above_hull_meV_per_atom": 34, "magnetic_order": "none"}, "notes_on_the_results": {"notes": ["As the Fermi level rises through the gap, the defect's charge goes from +3 to +2, then 0, then −2. (+3/+2) lies 0.41 eV above the valence-band top and 5.10 eV below the conduction-band bottom. (+2/0) lies 0.81 eV above the valence-band top and 4.70 eV below the conduction-band bottom. It takes more than one electron at once, but there the charge +1 lies 0.04 eV higher, so near that a negative U isn't shown. (0/−2) lies 2.74 eV above the valence-band top and 2.76 eV below the conduction-band bottom. It takes more than one electron at once (negative U), and there the charge −1 lies 0.31 eV higher.", "Counting from the valence-band top, the study from r²SCAN's energies, in the same gap, has (+2/+1) at 0.47 eV; (+1/0) at 1.02 eV; (0/−2) at 2.60 eV.", "At a charge of −2, it has 1 Sn at 2.14 Å, 4 Hf at 2.27 to 2.84 Å and 3 O at 2.31 to 2.46 Å, and 2 O atoms have moved 0.7 to 0.9 Å away from it. At a charge of 0, it has 1 O at 1.52 Å. At a charge of +2, it has 2 O at 1.50 Å. At a charge of +3, with one unpaired electron and 79% of the atoms' spin on two O, it has 2 O at 1.46 Å.", "At a charge of +1, HSE06 leaves a force of 1.8 eV/Å, net of any in the perfect cell, on an atom of a localised state that misses being stable by 0.04 eV, so that state might gain up to some tenths of an eV by relaxing.", "In the study in r²SCAN, the last hole at a charge of +3 and +2 is bound hardly more deeply, if at all, than one that traps itself in the perfect crystal, which gains 0.74 eV with its self-interaction avoided. So it may belong or pass to the host, and those charges may not be stable. HSE06 often makes so wide a gap too narrow, by a few tenths of an eV or, in the widest, by over 2 eV, so levels may lie further from one edge or both than is given, and one just inside the true gap may be missed."]}, "run_times": {"this_property": ["Our DFT code, r²SCAN single point (12 atoms, 72 k-points): 16 s on 4 vCPUs (Intel Xeon Platinum 8488C).", "Our DFT code, HSE06 single point with band energies (12 atoms, 36 k-points, bands at 2 k-points): 48 s on 16 vCPUs (AMD EPYC).", "Our DFT code, r²SCAN single point with band energies (12 atoms, 128 k-points, bands at 4 k-points): 18 s on 4 vCPUs (Intel Xeon 6975P-C).", "Our DFT code, r²SCAN DFPT Γ-point phonons, permittivity and Born charges with their ground state (12 atoms, 72 k-points, further k-points of its own for the field's response): 28 s on 16 vCPUs (AMD EPYC).", "pydefect, finite-size charge corrections, 28 runs: 2 to 4 s each on 4 vCPUs, summing to 65 s.", "Its runs, timed or not, include those on the perfect crystal, and the semilocal search for the defect's structures."]}}